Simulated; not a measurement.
{"material": "amorphous Zr₀.₇La₀.₃O₁.₈₅ on GaN", "family": "amorphous insulators on GaN and silicon carbide", "design": {"channel": "GaN", "host": "Zr", "guest": "La", "share": 0.3, "nitrogen": 0}, "what": "one periodic stack of amorphous Zr₀.₇La₀.₃O₁.₈₅ and GaN(0001), with two interfaces", "formula": "Ga120La10Zr24H18N120O72", "method": "Quenched from the melt with the learned potential PET-MAD, and partly relaxed in r²SCAN with the channel's inner planes held. The barriers use this stack's line-up, HSE06 edges for the channel, and dielectric-dependent PBE0 edges for the vibrating glass. The channel is two mirrored halves, whose backs are capped with hydrogen and face each other across a gap.", "check_against_measurements": {"summary": "Barriers for holes were compared with 18 photoemission values from three groups, mostly of simple oxides on GaN. A change of insulator within one group's values was 0.63 eV off, against 1.03 eV for predicting no change, but among the metal oxides alone it was hardly better than predicting no change. Barriers for electrons failed the same check (1.6 eV off, no better than no change), and oxynitrides, the interface's own dipole and the other properties are unchecked.", "properties": {"barrier for holes": {"bar": "missed, with an error in a change of 0.63 eV, where 0.5 was allowed and predicting no change gives 1.03", "least_change_taken_as_resolved": "0.65 eV"}}, "failed": {"barrier for electrons": "an error in a change of 1.63 eV, against a bar of 0.50 and 1.60 for predicting no change"}}, "known_limit": "Against 12 measured cases on GaN and SiC, ten of this method's conduction edges were within about 0.8 eV, as often high as low. MgO's was about 3 eV too low, and that of an oxide of Al and Ti 1.5 eV too high. So a change in the barrier for electrons between insulators was no better than predicting none.", "caveats": ["By our own rule, a cell is partly crystallised if its cations' strongest Bragg peak is over half a perfect crystal's. Glassy ones have 0.15 to 0.4 of it, and some lie between.", "The hybrid's gaps of these glasses can miss those of real films by about 2 eV either way. Silica's is 9.9 eV against a measured 8.9 (Afanas'ev and Stesmans, 2000), and MgO's barriers on GaN are 2.3 eV for holes and 0.1 for electrons, against a measured 1.2 and 2.8 (Supardan and colleagues, 2019)."], "against_photoemission": "This very pair wasn't compared. In the check's ZrO₂ on GaN, the insulator's conduction edge over the channel's valence edge is 0.32 eV below one group's measured value, and the barrier for holes is 0.75 eV above one group's measured value. This design may miss by another amount.", "quench_ps": 13.8, "partly_crystallised": false, "strongest_bragg_peak_of_the_cations": 0.306, "barriers_ev": {"electrons": 1.185, "holes": 1.389}, "r2scan_gap_at_one_k_point_ev": 2.432, "largest_force_left_ev_angstrom": 0.327, "structure_from_learned_potential": {"lattice_angstrom": [[9.567, 5.524, 0.0], [-9.567, 5.524, 0.0], [0.0, 0.0, 44.63]], "sites_fractional": [["Ga", 0.0047, 0.5012, 0.6293], ["Ga", 0.1687, 0.838, 0.6263], ["Ga", 0.0021, 0.9958, 0.6295], ["Ga", 0.171, 0.332, 0.6301], ["Ga", 0.3439, 0.6622, 0.6258], ["Ga", 0.3346, 0.1653, 0.6266], ["Ga", 0.5034, 0.4963, 0.628], ["Ga", 0.6697, 0.833, 0.6304], ["Ga", 0.501, 0.998, 0.6283], ["Ga", 0.6741, 0.3329, 0.6281], ["Ga", 0.8331, 0.6628, 0.6293], ["Ga", 0.8375, 0.1658, 0.6299], ["N", 0.174, 0.6685, 0.6153], ["N", 0.3377, 0.0011, 0.6129], ["N", 0.1663, 0.1646, 0.6145], ["N", 0.3351, 0.4919, 0.6131], ["N", 0.5057, 0.8335, 0.6137], ["N", 0.5055, 0.3309, 0.6139], ["N", 0.6674, 0.666, 0.615], ["N", 0.8368, 0.999, 0.6151], ["N", 0.6712, 0.165, 0.6148], ["N", 0.8384, 0.4998, 0.614], ["N", 0.9978, 0.8297, 0.6139], ["N", 0.0042, 0.3336, 0.6157], ["Ga", 0.1673, 0.6666, 0.5707], ["Ga", 0.3344, 0.0003, 0.5697], ["Ga", 0.166, 0.1665, 0.5707], ["Ga", 0.3331, 0.4979, 0.5699], ["Ga", 0.5015, 0.8339, 0.5703], ["Ga", 0.501, 0.3332, 0.5703], ["Ga", 0.6668, 0.6671, 0.571], ["Ga", 0.8336, 0.9998, 0.5712], ["Ga", 0.6675, 0.1665, 0.5708], ["Ga", 0.834, 0.5003, 0.5705], ["Ga", 0.999, 0.833, 0.5703], ["Ga", 0.0005, 0.3332, 0.5712], ["N", 0.0, 0.5, 0.5561], ["N", 0.1667, 0.8333, 0.5561], ["N", 0.0, 0.0, 0.5561], ["N", 0.1667, 0.3333, 0.5561], ["N", 0.3333, 0.6667, 0.5561], ["N", 0.3333, 0.1667, 0.5561], ["N", 0.5, 0.5, 0.5561], ["N", 0.6667, 0.8333, 0.5561], ["N", 0.5, 0.0, 0.5561], ["N", 0.6667, 0.3333, 0.5561], ["N", 0.8333, 0.6667, 0.5561], ["N", 0.8333, 0.1667, 0.5561], ["Ga", 0.0, 0.5, 0.5123], ["Ga", 0.1667, 0.8333, 0.5123], ["Ga", 0.0, 0.0, 0.5123], ["Ga", 0.1667, 0.3333, 0.5123], ["Ga", 0.3333, 0.6667, 0.5123], ["Ga", 0.3333, 0.1667, 0.5123], ["Ga", 0.5, 0.5, 0.5123], ["Ga", 0.6667, 0.8333, 0.5123], ["Ga", 0.5, 0.0, 0.5123], ["Ga", 0.6667, 0.3333, 0.5123], ["Ga", 0.8333, 0.6667, 0.5123], ["Ga", 0.8333, 0.1667, 0.5123], ["N", 0.1667, 0.6667, 0.4979], ["N", 0.3333, 1.0, 0.4979], ["N", 0.1667, 0.1667, 0.4979], ["N", 0.3333, 0.5, 0.4979], ["N", 0.5, 0.8333, 0.4979], ["N", 0.5, 0.3333, 0.4979], ["N", 0.6667, 0.6667, 0.4979], ["N", 0.8333, 1.0, 0.4979], ["N", 0.6667, 0.1667, 0.4979], ["N", 0.8333, 0.5, 0.4979], ["N", 0.0, 0.8333, 0.4979], ["N", 1.0, 0.3333, 0.4979], ["Ga", 0.1667, 0.6667, 0.4541], ["Ga", 0.3333, 1.0, 0.4541], ["Ga", 0.1667, 0.1667, 0.4541], ["Ga", 0.3333, 0.5, 0.4541], ["Ga", 0.5, 0.8333, 0.4541], ["Ga", 0.5, 0.3333, 0.4541], ["Ga", 0.6667, 0.6667, 0.4541], ["Ga", 0.8333, 1.0, 0.4541], ["Ga", 0.6667, 0.1667, 0.4541], ["Ga", 0.8333, 0.5, 0.4541], ["Ga", 0.0, 0.8333, 0.4541], ["Ga", 1.0, 0.3333, 0.4541], ["N", 0.0, 0.5, 0.4398], ["N", 0.1667, 0.8333, 0.4398], ["N", 0.0, 0.0, 0.4398], ["N", 0.1667, 0.3333, 0.4398], ["N", 0.3333, 0.6667, 0.4398], ["N", 0.3333, 0.1667, 0.4398], ["N", 0.5, 0.5, 0.4398], ["N", 0.6667, 0.8333, 0.4398], ["N", 0.5, 0.0, 0.4398], ["N", 0.6667, 0.3333, 0.4398], ["N", 0.8333, 0.6667, 0.4398], ["N", 0.8333, 0.1667, 0.4398], ["Ga", 0.0, 0.5, 0.3959], ["Ga", 0.1667, 0.8333, 0.3959], ["Ga", 0.0, 0.0, 0.3959], ["Ga", 0.1667, 0.3333, 0.3959], ["Ga", 0.3333, 0.6667, 0.3959], ["Ga", 0.3333, 0.1667, 0.3959], ["Ga", 0.5, 0.5, 0.3959], ["Ga", 0.6667, 0.8333, 0.3959], ["Ga", 0.5, 0.0, 0.3959], ["Ga", 0.6667, 0.3333, 0.3959], ["Ga", 0.8333, 0.6667, 0.3959], ["Ga", 0.8333, 0.1667, 0.3959], ["N", 0.1667, 0.6667, 0.3816], ["N", 0.3333, 1.0, 0.3816], ["N", 0.1667, 0.1667, 0.3816], ["N", 0.3333, 0.5, 0.3816], ["N", 0.5, 0.8333, 0.3816], ["N", 0.5, 0.3333, 0.3816], ["N", 0.6667, 0.6667, 0.3816], ["N", 0.8333, 1.0, 0.3816], ["N", 0.6667, 0.1667, 0.3816], ["N", 0.8333, 0.5, 0.3816], ["N", 0.0, 0.8333, 0.3816], ["N", 1.0, 0.3333, 0.3816], ["H", 0.3333, 1.0, 0.3587], ["H", 0.1667, 0.1667, 0.3587], ["H", 0.3333, 0.5, 0.3587], ["H", 0.5, 0.8333, 0.3587], ["H", 0.6667, 0.6667, 0.3587], ["H", 0.6667, 0.1667, 0.3587], ["H", 0.8333, 0.5, 0.3587], ["H", 0.0, 0.8333, 0.3587], ["H", 1.0, 0.3333, 0.3587], ["Ga", 0.9973, 0.4966, 0.999], ["Ga", 0.1644, 0.8273, 0.0018], ["Ga", 0.9865, 0.9934, 1.0], ["Ga", 0.1639, 0.3288, 0.9974], ["Ga", 0.3309, 0.663, 0.9997], ["Ga", 0.3278, 0.164, 0.0006], ["Ga", 0.5006, 0.4998, 0.0003], ["Ga", 0.6588, 0.834, 0.0021], ["Ga", 0.4935, 0.0006, 0.0007], ["Ga", 0.6649, 0.3313, 0.0008], ["Ga", 0.8351, 0.6652, 0.0003], ["Ga", 0.8304, 0.1669, 0.9999], ["N", 0.1631, 0.6597, 0.0145], ["N", 0.3276, 0.9977, 0.0151], ["N", 0.1582, 0.1619, 0.0135], ["N", 0.3301, 0.4955, 0.0137], ["N", 0.4908, 0.8314, 0.0151], ["N", 0.4975, 0.3315, 0.0142], ["N", 0.6679, 0.6686, 0.0138], ["N", 0.8261, 0.0002, 0.0152], ["N", 0.6643, 0.1657, 0.0149], ["N", 0.8329, 0.498, 0.0144], ["N", 0.9987, 0.8319, 0.0146], ["N", 0.9992, 0.3317, 0.0129], ["Ga", 0.1663, 0.6653, 0.0582], ["Ga", 0.3329, 0.9999, 0.0585], ["Ga", 0.1654, 0.1664, 0.0575], ["Ga", 0.3325, 0.4991, 0.0576], ["Ga", 0.4983, 0.8331, 0.0585], ["Ga", 0.4998, 0.3331, 0.0581], ["Ga", 0.6671, 0.6668, 0.0581], ["Ga", 0.8328, 0.0005, 0.0586], ["Ga", 0.6667, 0.1665, 0.0583], ["Ga", 0.8338, 0.4998, 0.0582], ["Ga", 0.9999, 0.8335, 0.0583], ["Ga", 0.0004, 0.3333, 0.0575], ["N", 0.0, 0.5, 0.0725], ["N", 0.1667, 0.8333, 0.0725], ["N", 0.0, 0.0, 0.0725], ["N", 0.1667, 0.3333, 0.0725], ["N", 0.3333, 0.6667, 0.0725], ["N", 0.3333, 0.1667, 0.0725], ["N", 0.5, 0.5, 0.0725], ["N", 0.6667, 0.8333, 0.0725], ["N", 0.5, 0.0, 0.0725], ["N", 0.6667, 0.3333, 0.0725], ["N", 0.8333, 0.6667, 0.0725], ["N", 0.8333, 0.1667, 0.0725], ["Ga", 0.0, 0.5, 0.1164], ["Ga", 0.1667, 0.8333, 0.1164], ["Ga", 0.0, 0.0, 0.1164], ["Ga", 0.1667, 0.3333, 0.1164], ["Ga", 0.3333, 0.6667, 0.1164], ["Ga", 0.3333, 0.1667, 0.1164], ["Ga", 0.5, 0.5, 0.1164], ["Ga", 0.6667, 0.8333, 0.1164], ["Ga", 0.5, 0.0, 0.1164], ["Ga", 0.6667, 0.3333, 0.1164], ["Ga", 0.8333, 0.6667, 0.1164], ["Ga", 0.8333, 0.1667, 0.1164], ["N", 0.1667, 0.6667, 0.1307], ["N", 0.3333, 1.0, 0.1307], ["N", 0.1667, 0.1667, 0.1307], ["N", 0.3333, 0.5, 0.1307], ["N", 0.5, 0.8333, 0.1307], ["N", 0.5, 0.3333, 0.1307], ["N", 0.6667, 0.6667, 0.1307], ["N", 0.8333, 1.0, 0.1307], ["N", 0.6667, 0.1667, 0.1307], ["N", 0.8333, 0.5, 0.1307], ["N", 0.0, 0.8333, 0.1307], ["N", 1.0, 0.3333, 0.1307], ["Ga", 0.1667, 0.6667, 0.1746], ["Ga", 0.3333, 1.0, 0.1746], ["Ga", 0.1667, 0.1667, 0.1746], ["Ga", 0.3333, 0.5, 0.1746], ["Ga", 0.5, 0.8333, 0.1746], ["Ga", 0.5, 0.3333, 0.1746], ["Ga", 0.6667, 0.6667, 0.1746], ["Ga", 0.8333, 1.0, 0.1746], ["Ga", 0.6667, 0.1667, 0.1746], ["Ga", 0.8333, 0.5, 0.1746], ["Ga", 0.0, 0.8333, 0.1746], ["Ga", 1.0, 0.3333, 0.1746], ["N", 0.0, 0.5, 0.1889], ["N", 0.1667, 0.8333, 0.1889], ["N", 0.0, 0.0, 0.1889], ["N", 0.1667, 0.3333, 0.1889], ["N", 0.3333, 0.6667, 0.1889], ["N", 0.3333, 0.1667, 0.1889], ["N", 0.5, 0.5, 0.1889], ["N", 0.6667, 0.8333, 0.1889], ["N", 0.5, 0.0, 0.1889], ["N", 0.6667, 0.3333, 0.1889], ["N", 0.8333, 0.6667, 0.1889], ["N", 0.8333, 0.1667, 0.1889], ["Ga", 0.0, 0.5, 0.2328], ["Ga", 0.1667, 0.8333, 0.2328], ["Ga", 0.0, 0.0, 0.2328], ["Ga", 0.1667, 0.3333, 0.2328], ["Ga", 0.3333, 0.6667, 0.2328], ["Ga", 0.3333, 0.1667, 0.2328], ["Ga", 0.5, 0.5, 0.2328], ["Ga", 0.6667, 0.8333, 0.2328], ["Ga", 0.5, 0.0, 0.2328], ["Ga", 0.6667, 0.3333, 0.2328], ["Ga", 0.8333, 0.6667, 0.2328], ["Ga", 0.8333, 0.1667, 0.2328], ["N", 0.1667, 0.6667, 0.2471], ["N", 0.3333, 1.0, 0.2471], ["N", 0.1667, 0.1667, 0.2471], ["N", 0.3333, 0.5, 0.2471], ["N", 0.5, 0.8333, 0.2471], ["N", 0.5, 0.3333, 0.2471], ["N", 0.6667, 0.6667, 0.2471], ["N", 0.8333, 1.0, 0.2471], ["N", 0.6667, 0.1667, 0.2471], ["N", 0.8333, 0.5, 0.2471], ["N", 0.0, 0.8333, 0.2471], ["N", 1.0, 0.3333, 0.2471], ["H", 0.3333, 1.0, 0.27], ["H", 0.1667, 0.1667, 0.27], ["H", 0.3333, 0.5, 0.27], ["H", 0.5, 0.8333, 0.27], ["H", 0.6667, 0.6667, 0.27], ["H", 0.6667, 0.1667, 0.27], ["H", 0.8333, 0.5, 0.27], ["H", 0.0, 0.8333, 0.27], ["H", 1.0, 0.3333, 0.27], ["O", 0.568, 0.0585, 0.9022], ["La", 0.1238, 0.9685, 0.9359], ["O", 0.8268, 0.0161, 0.7215], ["La", 0.4871, 0.2179, 0.9256], ["O", 0.3925, 0.3643, 0.7231], ["O", 0.8253, 0.1693, 0.9573], ["O", 0.251, 0.8765, 0.7272], ["La", 0.2378, 0.7202, 0.6905], ["O", 0.2815, 0.5882, 0.7262], ["O", 0.6837, 0.4899, 0.8465], ["Zr", 0.351, 0.4908, 0.6972], ["O", 0.6934, 0.4812, 0.7855], ["O", 0.5386, 0.6219, 0.7861], ["O", 0.8434, 0.6529, 0.9586], ["O", 0.7121, 0.7458, 0.8646], ["O", 0.5488, 0.6405, 0.7286], ["O", 0.801, 0.3396, 0.8982], ["Zr", 0.1083, 0.8113, 0.8673], ["O", 0.4889, 0.4652, 0.6692], ["Zr", 0.8582, 0.5104, 0.6979], ["La", 0.8174, 0.795, 0.7072], ["La", 0.3922, 0.7405, 0.8696], ["O", 0.6851, 0.3423, 0.6702], ["O", 0.403, 0.8512, 0.7803], ["O", 0.4962, 0.8674, 0.7262], ["Zr", 0.5535, 0.482, 0.7543], ["O", 0.9933, 0.4946, 0.9554], ["Zr", 0.3443, 0.4517, 0.8094], ["Zr", 0.8651, 0.2513, 0.7479], ["O", 0.0665, 0.1659, 0.878], ["La", 0.9939, 0.2822, 0.9159], ["Zr", 0.6557, 0.0128, 0.9385], ["O", 0.8436, 0.1539, 0.6719], ["O", 0.1634, 0.2625, 0.8207], ["O", 0.167, 0.3312, 0.955], ["Zr", 0.3468, 0.4866, 0.9328], ["La", 0.0718, 0.713, 0.7638], ["O", 0.6679, 0.4614, 0.7205], ["O", 0.2444, 0.8032, 0.8991], ["O", 0.5033, 0.0287, 0.9599], ["O", 0.9579, 0.6703, 0.8398], ["O", 0.6825, 0.8481, 0.6721], ["Zr", 0.3619, 0.9668, 0.8166], ["O", 0.8988, 0.2226, 0.7901], ["O", 0.821, 0.1159, 0.8585], ["O", 0.7702, 0.9651, 0.9081], ["Zr", 0.0086, 0.1549, 0.6973], ["O", 0.1767, 0.8662, 0.6671], ["O", 0.2425, 0.7853, 0.8389], ["O", 0.0929, 0.0498, 0.7259], ["O", 0.5149, 0.1382, 0.7873], ["O", 0.9111, 0.9644, 0.8245], ["Zr", 0.9751, 0.2473, 0.8309], ["O", 0.1632, 0.8041, 0.9606], ["O", 0.2708, 0.5495, 0.7856], ["O", 0.7411, 0.298, 0.834], ["O", 0.5051, 0.5168, 0.9592], ["Zr", 0.6359, 0.1175, 0.8604], ["O", 0.9363, 0.8058, 0.7743], ["O", 0.9816, 0.6151, 0.8993], ["Zr", 0.8675, 0.9516, 0.8689], ["O", 0.3179, 0.1554, 0.9596], ["Zr", 0.6534, 0.9937, 0.6958], ["O", 0.3746, 0.3618, 0.8998], ["O", 0.4969, 0.6424, 0.9047], ["O", 0.4695, 0.1419, 0.8454], ["O", 0.9856, 0.8794, 0.8899], ["Zr", 0.8675, 0.4747, 0.8606], ["Zr", 0.5697, 0.3177, 0.8144], ["O", 0.3353, 0.166, 0.6682], ["O", 0.1932, 0.5117, 0.9077], ["O", 0.8195, 0.6473, 0.6702], ["O", 0.3639, 0.6366, 0.6663], ["Zr", 0.4539, 0.0142, 0.7485], ["O", 0.9722, 0.699, 0.7183], ["O", 0.0166, 0.4234, 0.8503], ["O", 0.1879, 0.9983, 0.8394], ["O", 0.4157, 0.3385, 0.7852], ["O", 0.3149, 0.6435, 0.9577], ["O", 0.9432, 0.9582, 0.96], ["O", 0.0118, 0.5223, 0.6708], ["Zr", 0.2154, 0.0111, 0.6993], ["O", 0.4222, 0.5749, 0.8456], ["O", 0.2823, 0.0809, 0.8965], ["O", 0.5251, 0.9374, 0.8398], ["La", 0.7751, 0.7045, 0.8141], ["O", 0.9073, 0.4415, 0.7373], ["Zr", 0.5095, 0.3108, 0.693], ["Zr", 0.8203, 0.4911, 0.9321], ["La", 0.0878, 0.044, 0.7837], ["O", 0.4229, 0.3457, 0.8428], ["O", 0.5031, 0.9859, 0.6692], ["Zr", 0.1664, 0.6586, 0.9324], ["O", 0.1761, 0.3302, 0.673], ["O", 0.6775, 0.3418, 0.9592], ["O", 0.6716, 0.5085, 0.9078], ["O", 0.2312, 0.9521, 0.782], ["O", 0.6633, 0.1365, 0.7312], ["O", 0.0154, 0.9965, 0.6714], ["O", 0.6298, 0.8441, 0.9612], ["La", 0.7241, 0.7433, 0.9307], ["Zr", 0.2501, 0.1796, 0.8638], ["O", 0.4121, 0.137, 0.7205], ["Zr", 0.4278, 0.6972, 0.7587], ["Zr", 0.5425, 0.5189, 0.8737], ["O", 0.0421, 0.2828, 0.7309]]}, "structure_after_r2scan": {"lattice_angstrom": [[9.567, 5.524, 0.0], [-9.567, 5.524, 0.0], [0.0, 0.0, 44.63]], "sites_fractional": [["Ga", 0.0033, 0.5034, 0.6299], ["Ga", 0.1664, 0.8371, 0.6274], ["Ga", 0.0008, 0.9961, 0.6294], ["Ga", 0.1668, 0.3296, 0.6275], ["Ga", 0.3351, 0.6567, 0.6254], ["Ga", 0.3337, 0.1665, 0.6273], ["Ga", 0.4973, 0.4968, 0.629], ["Ga", 0.6671, 0.8355, 0.6312], ["Ga", 0.4997, 0.9999, 0.6276], ["Ga", 0.6712, 0.3348, 0.629], ["Ga", 0.8304, 0.664, 0.6289], ["Ga", 0.8365, 0.1679, 0.629], ["N", 0.1707, 0.6691, 0.6148], ["N", 0.3352, 0.0016, 0.6132], ["N", 0.1653, 0.1628, 0.6139], ["N", 0.3323, 0.4908, 0.6122], ["N", 0.5004, 0.8312, 0.6144], ["N", 0.5034, 0.3333, 0.6144], ["N", 0.6632, 0.6669, 0.6155], ["N", 0.8351, 0.9997, 0.615], ["N", 0.6694, 0.1673, 0.6148], ["N", 0.8359, 0.5005, 0.6142], ["N", 0.9971, 0.8301, 0.6141], ["N", 0.0018, 0.3358, 0.615], ["Ga", 0.1667, 0.667, 0.5707], ["Ga", 0.3338, 0.0004, 0.57], ["Ga", 0.1662, 0.1659, 0.5704], ["Ga", 0.3334, 0.4981, 0.5694], ["Ga", 0.5012, 0.8335, 0.5706], ["Ga", 0.5009, 0.3337, 0.5707], ["Ga", 0.666, 0.6671, 0.5713], ["Ga", 0.8335, 0.9997, 0.5712], ["Ga", 0.6674, 0.1673, 0.5708], ["Ga", 0.8338, 0.5002, 0.5708], ["Ga", 0.9992, 0.8331, 0.5705], ["Ga", 0.0001, 0.334, 0.5709], ["N", 0.0, 0.5, 0.5561], ["N", 0.1667, 0.8333, 0.5561], ["N", 0.0, 0.0, 0.5561], ["N", 0.1667, 0.3333, 0.5561], ["N", 0.3333, 0.6667, 0.5561], ["N", 0.3333, 0.1667, 0.5561], ["N", 0.5, 0.5, 0.5561], ["N", 0.6667, 0.8333, 0.5561], ["N", 0.5, 0.0, 0.5561], ["N", 0.6667, 0.3333, 0.5561], ["N", 0.8333, 0.6667, 0.5561], ["N", 0.8333, 0.1667, 0.5561], ["Ga", 0.0, 0.5, 0.5123], ["Ga", 0.1667, 0.8333, 0.5123], ["Ga", 0.0, 0.0, 0.5123], ["Ga", 0.1667, 0.3333, 0.5123], ["Ga", 0.3333, 0.6667, 0.5123], ["Ga", 0.3333, 0.1667, 0.5123], ["Ga", 0.5, 0.5, 0.5123], ["Ga", 0.6667, 0.8333, 0.5123], ["Ga", 0.5, 0.0, 0.5123], ["Ga", 0.6667, 0.3333, 0.5123], ["Ga", 0.8333, 0.6667, 0.5123], ["Ga", 0.8333, 0.1667, 0.5123], ["N", 0.1667, 0.6667, 0.4979], ["N", 0.3333, 1.0, 0.4979], ["N", 0.1667, 0.1667, 0.4979], ["N", 0.3333, 0.5, 0.4979], ["N", 0.5, 0.8333, 0.4979], ["N", 0.5, 0.3333, 0.4979], ["N", 0.6667, 0.6667, 0.4979], ["N", 0.8333, 1.0, 0.4979], ["N", 0.6667, 0.1667, 0.4979], ["N", 0.8333, 0.5, 0.4979], ["N", 0.0, 0.8333, 0.4979], ["N", 1.0, 0.3333, 0.4979], ["Ga", 0.1667, 0.6667, 0.4541], ["Ga", 0.3333, 1.0, 0.4541], ["Ga", 0.1667, 0.1667, 0.4541], ["Ga", 0.3333, 0.5, 0.4541], ["Ga", 0.5, 0.8333, 0.4541], ["Ga", 0.5, 0.3333, 0.4541], ["Ga", 0.6667, 0.6667, 0.4541], ["Ga", 0.8333, 1.0, 0.4541], ["Ga", 0.6667, 0.1667, 0.4541], ["Ga", 0.8333, 0.5, 0.4541], ["Ga", 0.0, 0.8333, 0.4541], ["Ga", 1.0, 0.3333, 0.4541], ["N", 0.0, 0.5, 0.4398], ["N", 0.1667, 0.8333, 0.4398], ["N", 0.0, 0.0, 0.4398], ["N", 0.1667, 0.3333, 0.4398], ["N", 0.3333, 0.6667, 0.4398], ["N", 0.3333, 0.1667, 0.4398], ["N", 0.5, 0.5, 0.4398], ["N", 0.6667, 0.8333, 0.4398], ["N", 0.5, 0.0, 0.4398], ["N", 0.6667, 0.3333, 0.4398], ["N", 0.8333, 0.6667, 0.4398], ["N", 0.8333, 0.1667, 0.4398], ["Ga", 0.0, 0.5, 0.3959], ["Ga", 0.1667, 0.8333, 0.3959], ["Ga", 0.0, 0.0, 0.3959], ["Ga", 0.1667, 0.3333, 0.3959], ["Ga", 0.3333, 0.6667, 0.3959], ["Ga", 0.3333, 0.1667, 0.3959], ["Ga", 0.5, 0.5, 0.3959], ["Ga", 0.6667, 0.8333, 0.3959], ["Ga", 0.5, 0.0, 0.3959], ["Ga", 0.6667, 0.3333, 0.3959], ["Ga", 0.8333, 0.6667, 0.3959], ["Ga", 0.8333, 0.1667, 0.3959], ["N", 0.1667, 0.6667, 0.3816], ["N", 0.3333, 1.0, 0.3816], ["N", 0.1667, 0.1667, 0.3816], ["N", 0.3333, 0.5, 0.3816], ["N", 0.5, 0.8333, 0.3816], ["N", 0.5, 0.3333, 0.3816], ["N", 0.6667, 0.6667, 0.3816], ["N", 0.8333, 1.0, 0.3816], ["N", 0.6667, 0.1667, 0.3816], ["N", 0.8333, 0.5, 0.3816], ["N", 0.0, 0.8333, 0.3816], ["N", 1.0, 0.3333, 0.3816], ["H", 0.3333, 1.0, 0.3587], ["H", 0.1667, 0.1667, 0.3587], ["H", 0.3333, 0.5, 0.3587], ["H", 0.5, 0.8333, 0.3587], ["H", 0.6667, 0.6667, 0.3587], ["H", 0.6667, 0.1667, 0.3587], ["H", 0.8333, 0.5, 0.3587], ["H", 0.0, 0.8333, 0.3587], ["H", 1.0, 0.3333, 0.3587], ["Ga", 0.9974, 0.4974, 0.999], ["Ga", 0.1644, 0.8283, 0.0013], ["Ga", 0.988, 0.9953, 0.0002], ["Ga", 0.1661, 0.3313, 0.9979], ["Ga", 0.3309, 0.6648, 0.9995], ["Ga", 0.3291, 0.1655, 0.0001], ["Ga", 0.5009, 0.5017, 0.0004], ["Ga", 0.66, 0.835, 0.0021], ["Ga", 0.4942, 0.002, 0.0006], ["Ga", 0.6638, 0.3315, 0.0006], ["Ga", 0.8347, 0.6663, 0.0006], ["Ga", 0.8312, 0.1687, 0.0005], ["N", 0.1632, 0.6612, 0.0145], ["N", 0.3281, 0.9988, 0.0149], ["N", 0.1601, 0.1636, 0.0135], ["N", 0.3311, 0.4981, 0.014], ["N", 0.492, 0.8329, 0.0149], ["N", 0.4973, 0.3326, 0.0142], ["N", 0.6684, 0.6701, 0.0143], ["N", 0.8272, 0.0014, 0.0154], ["N", 0.6647, 0.1669, 0.015], ["N", 0.8323, 0.4982, 0.0144], ["N", 0.9991, 0.833, 0.0147], ["N", 0.0004, 0.3332, 0.0133], ["Ga", 0.1663, 0.6656, 0.0581], ["Ga", 0.3328, 0.0, 0.0583], ["Ga", 0.1658, 0.1666, 0.0575], ["Ga", 0.3326, 0.4995, 0.0577], ["Ga", 0.4982, 0.8332, 0.0583], ["Ga", 0.4997, 0.3332, 0.058], ["Ga", 0.6672, 0.6671, 0.0582], ["Ga", 0.8329, 0.0006, 0.0586], ["Ga", 0.6666, 0.1667, 0.0583], ["Ga", 0.8337, 0.4998, 0.0581], ["Ga", 0.0001, 0.8336, 0.0582], ["Ga", 0.0007, 0.3337, 0.0575], ["N", 0.0, 0.5, 0.0725], ["N", 0.1667, 0.8333, 0.0725], ["N", 0.0, 0.0, 0.0725], ["N", 0.1667, 0.3333, 0.0725], ["N", 0.3333, 0.6667, 0.0725], ["N", 0.3333, 0.1667, 0.0725], ["N", 0.5, 0.5, 0.0725], ["N", 0.6667, 0.8333, 0.0725], ["N", 0.5, 0.0, 0.0725], ["N", 0.6667, 0.3333, 0.0725], ["N", 0.8333, 0.6667, 0.0725], ["N", 0.8333, 0.1667, 0.0725], ["Ga", 0.0, 0.5, 0.1164], ["Ga", 0.1667, 0.8333, 0.1164], ["Ga", 0.0, 0.0, 0.1164], ["Ga", 0.1667, 0.3333, 0.1164], ["Ga", 0.3333, 0.6667, 0.1164], ["Ga", 0.3333, 0.1667, 0.1164], ["Ga", 0.5, 0.5, 0.1164], ["Ga", 0.6667, 0.8333, 0.1164], ["Ga", 0.5, 0.0, 0.1164], ["Ga", 0.6667, 0.3333, 0.1164], ["Ga", 0.8333, 0.6667, 0.1164], ["Ga", 0.8333, 0.1667, 0.1164], ["N", 0.1667, 0.6667, 0.1307], ["N", 0.3333, 1.0, 0.1307], ["N", 0.1667, 0.1667, 0.1307], ["N", 0.3333, 0.5, 0.1307], ["N", 0.5, 0.8333, 0.1307], ["N", 0.5, 0.3333, 0.1307], ["N", 0.6667, 0.6667, 0.1307], ["N", 0.8333, 1.0, 0.1307], ["N", 0.6667, 0.1667, 0.1307], ["N", 0.8333, 0.5, 0.1307], ["N", 0.0, 0.8333, 0.1307], ["N", 1.0, 0.3333, 0.1307], ["Ga", 0.1667, 0.6667, 0.1746], ["Ga", 0.3333, 1.0, 0.1746], ["Ga", 0.1667, 0.1667, 0.1746], ["Ga", 0.3333, 0.5, 0.1746], ["Ga", 0.5, 0.8333, 0.1746], ["Ga", 0.5, 0.3333, 0.1746], ["Ga", 0.6667, 0.6667, 0.1746], ["Ga", 0.8333, 1.0, 0.1746], ["Ga", 0.6667, 0.1667, 0.1746], ["Ga", 0.8333, 0.5, 0.1746], ["Ga", 0.0, 0.8333, 0.1746], ["Ga", 1.0, 0.3333, 0.1746], ["N", 0.0, 0.5, 0.1889], ["N", 0.1667, 0.8333, 0.1889], ["N", 0.0, 0.0, 0.1889], ["N", 0.1667, 0.3333, 0.1889], ["N", 0.3333, 0.6667, 0.1889], ["N", 0.3333, 0.1667, 0.1889], ["N", 0.5, 0.5, 0.1889], ["N", 0.6667, 0.8333, 0.1889], ["N", 0.5, 0.0, 0.1889], ["N", 0.6667, 0.3333, 0.1889], ["N", 0.8333, 0.6667, 0.1889], ["N", 0.8333, 0.1667, 0.1889], ["Ga", 0.0, 0.5, 0.2328], ["Ga", 0.1667, 0.8333, 0.2328], ["Ga", 0.0, 0.0, 0.2328], ["Ga", 0.1667, 0.3333, 0.2328], ["Ga", 0.3333, 0.6667, 0.2328], ["Ga", 0.3333, 0.1667, 0.2328], ["Ga", 0.5, 0.5, 0.2328], ["Ga", 0.6667, 0.8333, 0.2328], ["Ga", 0.5, 0.0, 0.2328], ["Ga", 0.6667, 0.3333, 0.2328], ["Ga", 0.8333, 0.6667, 0.2328], ["Ga", 0.8333, 0.1667, 0.2328], ["N", 0.1667, 0.6667, 0.2471], ["N", 0.3333, 1.0, 0.2471], ["N", 0.1667, 0.1667, 0.2471], ["N", 0.3333, 0.5, 0.2471], ["N", 0.5, 0.8333, 0.2471], ["N", 0.5, 0.3333, 0.2471], ["N", 0.6667, 0.6667, 0.2471], ["N", 0.8333, 1.0, 0.2471], ["N", 0.6667, 0.1667, 0.2471], ["N", 0.8333, 0.5, 0.2471], ["N", 0.0, 0.8333, 0.2471], ["N", 1.0, 0.3333, 0.2471], ["H", 0.3333, 1.0, 0.27], ["H", 0.1667, 0.1667, 0.27], ["H", 0.3333, 0.5, 0.27], ["H", 0.5, 0.8333, 0.27], ["H", 0.6667, 0.6667, 0.27], ["H", 0.6667, 0.1667, 0.27], ["H", 0.8333, 0.5, 0.27], ["H", 0.0, 0.8333, 0.27], ["H", 1.0, 0.3333, 0.27], ["O", 0.5673, 0.049, 0.9012], ["La", 0.1265, 0.9744, 0.9353], ["O", 0.8325, 0.0409, 0.7223], ["La", 0.4882, 0.2083, 0.9243], ["O", 0.3986, 0.3967, 0.7248], ["O", 0.8255, 0.1732, 0.9583], ["O", 0.2565, 0.8935, 0.7281], ["La", 0.3062, 0.7747, 0.6907], ["O", 0.3085, 0.6154, 0.7264], ["O", 0.7018, 0.514, 0.8464], ["Zr", 0.3003, 0.467, 0.6979], ["O", 0.7082, 0.5077, 0.7853], ["O", 0.5448, 0.6387, 0.7906], ["O", 0.8397, 0.6528, 0.9591], ["O", 0.7197, 0.7667, 0.8657], ["O", 0.6003, 0.6927, 0.7368], ["O", 0.7819, 0.3355, 0.8964], ["Zr", 0.1448, 0.863, 0.8655], ["O", 0.4658, 0.4657, 0.67], ["Zr", 0.8657, 0.5318, 0.6974], ["La", 0.8072, 0.7996, 0.7078], ["La", 0.4282, 0.7849, 0.872], ["O", 0.6795, 0.3531, 0.6708], ["O", 0.4447, 0.8874, 0.782], ["O", 0.5053, 0.895, 0.7261], ["Zr", 0.5652, 0.5067, 0.7558], ["O", 0.9899, 0.4941, 0.9562], ["Zr", 0.3554, 0.4784, 0.8116], ["Zr", 0.8832, 0.2773, 0.7446], ["O", 0.0801, 0.1651, 0.8867], ["La", 0.9974, 0.283, 0.9185], ["Zr", 0.6586, 0.0157, 0.9389], ["O", 0.844, 0.1622, 0.6707], ["O", 0.1674, 0.293, 0.8263], ["O", 0.174, 0.3354, 0.9559], ["Zr", 0.3517, 0.4973, 0.9332], ["La", 0.0799, 0.724, 0.762], ["O", 0.6714, 0.4808, 0.7206], ["O", 0.2433, 0.8101, 0.8994], ["O", 0.5045, 0.0296, 0.9599], ["O", 0.9811, 0.7071, 0.8424], ["O", 0.6765, 0.8608, 0.6727], ["Zr", 0.406, 0.001, 0.817], ["O", 0.928, 0.2549, 0.7857], ["O", 0.8615, 0.1577, 0.8594], ["O", 0.7816, 0.9858, 0.908], ["Zr", 0.0073, 0.154, 0.6965], ["O", 0.1818, 0.8692, 0.6681], ["O", 0.2788, 0.8278, 0.8403], ["O", 0.1015, 0.0725, 0.7257], ["O", 0.5443, 0.1744, 0.7873], ["O", 0.9288, 0.9772, 0.8261], ["Zr", 0.9806, 0.299, 0.8283], ["O", 0.1596, 0.805, 0.9602], ["O", 0.2846, 0.5765, 0.7861], ["O", 0.7791, 0.3285, 0.8329], ["O", 0.5061, 0.5227, 0.9599], ["Zr", 0.6715, 0.1565, 0.863], ["O", 0.9681, 0.8321, 0.7778], ["O", 0.9798, 0.604, 0.9028], ["Zr", 0.8858, 0.9743, 0.8697], ["O", 0.3229, 0.1574, 0.959], ["Zr", 0.6649, 0.0226, 0.6962], ["O", 0.3828, 0.3712, 0.8996], ["O", 0.5047, 0.6551, 0.9063], ["O", 0.5073, 0.1763, 0.8466], ["O", 0.9893, 0.884, 0.8904], ["Zr", 0.8871, 0.5105, 0.8614], ["Zr", 0.5876, 0.3458, 0.8146], ["O", 0.3378, 0.1718, 0.6687], ["O", 0.1915, 0.5102, 0.9091], ["O", 0.8163, 0.6566, 0.6697], ["O", 0.3319, 0.6118, 0.6656], ["Zr", 0.4615, 0.0419, 0.7497], ["O", 0.9687, 0.7197, 0.7187], ["O", 0.0425, 0.4771, 0.8484], ["O", 0.2161, 0.0405, 0.8374], ["O", 0.4265, 0.361, 0.7867], ["O", 0.3144, 0.6479, 0.9579], ["O", 0.9478, 0.9645, 0.9601], ["O", 0.0074, 0.5276, 0.6707], ["Zr", 0.2131, 0.0178, 0.6994], ["O", 0.426, 0.5966, 0.8485], ["O", 0.2828, 0.0788, 0.8934], ["O", 0.5655, 0.9743, 0.8406], ["La", 0.7923, 0.7308, 0.8148], ["O", 0.9235, 0.4696, 0.7374], ["Zr", 0.5085, 0.3314, 0.6941], ["Zr", 0.8156, 0.491, 0.9329], ["La", 0.1169, 0.0655, 0.7881], ["O", 0.4384, 0.3714, 0.843], ["O", 0.5033, 0.9913, 0.6688], ["Zr", 0.1614, 0.6588, 0.9313], ["O", 0.1598, 0.3136, 0.6695], ["O", 0.6703, 0.3383, 0.9591], ["O", 0.6818, 0.5262, 0.9074], ["O", 0.276, 0.9874, 0.7815], ["O", 0.6763, 0.1671, 0.7297], ["O", 0.016, 0.9986, 0.6712], ["O", 0.6365, 0.849, 0.9612], ["La", 0.7374, 0.7559, 0.9296], ["Zr", 0.2609, 0.213, 0.8662], ["O", 0.4122, 0.1564, 0.7211], ["Zr", 0.4485, 0.724, 0.7611], ["Zr", 0.5543, 0.5398, 0.8737], ["O", 0.0627, 0.3188, 0.7238]]}, "definitions": "The barrier for holes is the channel's valence edge less the insulator's, and that for electrons is the insulator's conduction edge less the channel's. By our own rule, the glass's valence edge passes over one filled level for every 20 anions, which in oxides usually puts it 0.2 to 0.7 eV under the highest, and with nitrogen can put it further. Its conduction edge passes over up to as many empty levels that are spread over fewer than ten atoms.", "run_times": ["r²SCAN and HSE06 on the channel's crystal (4 atoms): 11 s on 16 vCPUs (Intel Xeon).", "melt, quench and vibrations of the glass with PET-MAD, 6 runs (97 atoms): 1,274 to 2,112 s each on 4 vCPUs (AMD EPYC, Intel Xeon).", "r²SCAN relaxation of the glass in the DFT code, 6 runs (97 atoms): 145 to 419 s each on 16 vCPUs (AMD EPYC).", "levels of the glass in the DFT code, once with HSE06 and twice with dielectric-dependent PBE0, 6 runs (97 atoms): 240 to 477 s each on 16 vCPUs (AMD EPYC, Intel Xeon).", "melt and quench of the insulator on the channel with PET-MAD, 10 runs (274 atoms): 848 to 3,714 s each on 16 vCPUs (AMD EPYC).", "r²SCAN relaxation of the stack in the DFT code, 10 runs (364 atoms): 398 to 712 s each on 16 vCPUs (Intel Xeon)."]}